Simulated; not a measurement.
{"property": "core-level binding energies and their shifts (XPS)", "surface": "bare Ru(0001)", "species": "What this step leaves on the surface.", "step": "Dissociative adsorption, on bare Ru(0001): TiCl₄ dissociates at its bond to Cl", "equation": "TiCl₄ → TiCl₃* + Cl*", "notation": "A star marks what is bound to the surface.", "molecules": ["TiCl₄, titanium tetrachloride"], "structure_from": "r²SCAN+rVV10 in our DFT code relaxed it, after a search with a learned potential. In that functional the step's energy is -3.50 eV, where a negative one is downhill. That doesn't show that the step occurs, and the product may have lower forms.", "series": ["Core levels after a step on several surfaces: TiCl₄ dissociates at its bond to Cl, changing the surface", "Core levels after a step on bare Ru(0001): MCl₄ dissociates at its bond to Cl, changing the central atom M", "Core levels after a step on bare Ru(0001): TiL₄ dissociates at its bond to L, changing the ligand L", "Core levels after a step on bare Ru(0001): TiCl₄ loses one Cl after another, the first as it arrives from the gas, changing the number of ligands already lost"], "slab": "The slab was cut from the bulk crystal, with 4 atomic layers. The lowest 2 are held at the bulk's places. Here its cell has 64 Ru, Ti and 4 Cl in all, on 1.01 nm², which makes 0.99 of the added species per nm².", "definition": "A binding energy is the energy that takes one electron out of that atom's core shell, with the other electrons relaxed and the nuclei held, as in the main line of an X-ray photoelectron spectrum (XPS). It counts from the Fermi level. For a shift from a gas, the clean face's work function is added. A shift is this line less the other, so that a positive one is a higher binding energy. Its initial-state part is the change in the depth of the shell's Kohn–Sham level without a hole, and its final-state part is the rest, which is negative where the hole is better screened. Satellites, multiplets and vibrations are left out.", "method": "Plane-wave PAW DFT in VASP 6.6.1, in r²SCAN, RPBE and PBEsol, all on that one structure, with a cutoff of 450 eV, real-space projectors, Gaussian smearing of 0.15 eV, a shifted 3×3 mesh, and the Coulomb kernel cut off across the vacuum. The PAW files are Ru, Ti_sv and Cl_GW. Each energy is the difference of two self-consistent total energies, with and without the hole (ΔSCF). The hole is spherical and has no spin, and the rest of the core is frozen. The runs have no spin. The electron goes to the Fermi level. Our own classical correction, for a charge and its mirror image with the calculated dipole, takes out the repulsion of the hole's periodic images. Charges are Bader's, from critic2, and count the hole's own. They're only a rough guide to a shift, since a hole makes its atom's basin swell, and the border between two atoms of one element moves easily. So a species' gain of Bader electrons overstates what the hole draws from the slab, most of all where its atom is bonded to the surface. A bond here is a distance within about 0.4 Å of the sum of two covalent radii.", "scale": "The calculation gives only differences, so each functional is made to match one measured line of each element, which no shift depends on: Ti 2p3/2 at 453.8 eV from the Fermi level in titanium (as given by the X-Ray Data Booklet); Cl 2p3/2 at 207.39 eV in HCl gas (as given by Beach, 1985); Ru 3d5/2 at 280 eV from the Fermi level in ruthenium (as given by the X-Ray Data Booklet).", "known_errors": "Our lab check was on faces of metals, clean and with atoms or small molecules. r²SCAN missed 19 measured shifts of the substrate's own top atoms by 0.07 eV on average, or 20% of their mean size (RPBE by 0.06 eV and PBEsol by 0.06 eV), and by 0.1 at most, and had the right sign in 15 of the 15 of 0.2 eV or more. It missed 34 binding energies by 0.20 eV on average, or 0.05% (RPBE by 0.26 eV and PBEsol by 0.27 eV), and by 0.7 at most. In a change of those from one species or surface to another it missed by 0.29 eV, or 23% of the changes' mean size. That met our own marks. It had no case like this one, with such a species on this sort of substrate, so these values' errors may be larger. A transition metal's own line in a compound is less sure: r²SCAN missed 6 measured shifts of Ti, Cr, Fe and Co between gases by 0.45 eV on average, or 18% (HSE06 by 0.30 eV). The scale of Ti is set in a metallic crystal, and carries over to other materials less well. On such scales r²SCAN's binding energies of gases were off from measurements by -0.1 to +0.1 eV for Sn, -1.2 to -0.3 eV for Ti, -1.1 to -0.3 eV for Cr, +0.3 to +0.4 eV for Fe and +0.2 to +0.9 eV for Co (at most 0.3%), and no other element was tested. A distance between such a line and another element's has that error too, and shifts between like compounds should be surer. On the molecules by which we chose the PAW files, r²SCAN's shifts differed on average from those of all-electron PySCF, whose whole core relaxes, by 0.09 eV for Ti (3%; 3 molecules; 0.10 eV in the final-state part alone), 0.09 eV for Cl (3%; 7 molecules; 0.03 eV in the final-state part alone) and 0.34 eV for Ru (5%; 3 molecules; 0.07 eV in the final-state part alone). In tests on Al, Cu or Ru, a line moved by 0.02 eV on average and 0.07 at most with the holes twice as far apart, at the same coverage (6 holes, in PBEsol); by 0.01 eV on average and 0.02 at most with a finer k-mesh (6 holes, in PBEsol); by 0.04 eV on average and 0.14 at most with a cutoff of 600 eV and exact projectors (6 holes, in r²SCAN). At the top of a tall species the holes' distance moved one by 0.11 eV. No thicker slab of a metal was tested. No shift of a surface species from a free molecule was checked against measurements, and such a one also has the error of the face's vacuum level. The lines are for this coverage, and include the field of the species in the other cells. In three PBEsol tests outside metals, a quarter of the coverage moved a line by 0.14 to 0.37 eV, or 14 to 27% of the species' change to the vacuum level. A line also depends on its structure: bonds 0.02 Å shorter moved one molecule's Hf 4f by 0.22 eV.", "doubts_on_the_structure": ["Each line's atom is described by its bonds in the structure that was used."], "substrate": {"about": "Its own lines are of a hole in a supercell of 96 atoms of the bulk crystal, at the slab's calculated lattice. The scales' crystals have lattices of their own, so even a pure metal's line can differ a little from the one that sets its scale.", "binding_energy_eV": {"Ru 3d5/2": {"r²SCAN": 279.99, "RPBE": 280.0, "PBEsol": 279.99}}, "clean_face's_work_function_eV": {"r²SCAN": 5.05, "RPBE": 4.87, "PBEsol": 5.17}, "work_function_with_the_species_in_r²SCAN_eV": 4.67}, "lines": [{"line": "Ti 2p3/2", "atom": "Ti1", "which_is": "Ti in Cl3Ti, bonded to 3 Cl, and to Ru of the surface", "atoms_like_it_with_itself": 1, "bond_lengths_ang": {"Cl": [2.33, 2.34, 2.38], "surface Ru": [2.17]}, "height_over_the_clean_face's_outermost_heavy_atom_ang": 2.1, "doubt": "So cases with and without spin compare poorly.", "binding_energy_eV": {"RPBE": 454.55, "PBEsol": 454.52}, "shifts": [{"from": "free TiCl4's Ti bonded to 4 Cl", "eV": {"RPBE": -5.18, "PBEsol": -4.85}, "initial-state_part_in_r²SCAN_eV": -1.78, "final-state_part_in_r²SCAN_eV": -3.52}], "in_r²SCAN": {"bader_charge_without_and_with_the_hole_e": [1.58, 1.25], "species'_gain_of_bader_electrons_with_the_hole": 1.21, "correction_for_the_hole's_images_already_included_eV": 0.0}}, {"line": "Cl 2p3/2", "atom": "Cl2", "which_is": "Cl, bonded to 3 Ru of the surface", "atoms_like_it_with_itself": 1, "bond_lengths_ang": {"surface Ru": [2.45, 2.48, 2.48]}, "height_over_the_clean_face's_outermost_heavy_atom_ang": 1.9, "binding_energy_eV": {"r²SCAN": 198.92, "RPBE": 198.98, "PBEsol": 199.04}, "shifts": [{"from": "free TiCl4's Cl bonded to Ti", "eV": {"r²SCAN": -2.06, "RPBE": -2.07, "PBEsol": -1.81}, "initial-state_part_in_r²SCAN_eV": 0.74, "final-state_part_in_r²SCAN_eV": -2.8}], "in_r²SCAN": {"bader_charge_without_and_with_the_hole_e": [-0.47, -0.03], "species'_gain_of_bader_electrons_with_the_hole": 0.63, "correction_for_the_hole's_images_already_included_eV": -0.01}}, {"line": "Cl 2p3/2", "atom": "Cl3", "which_is": "Cl in Cl3Ti, bonded to Ti, and to 2 Ru of the surface", "atoms_like_it_with_itself": 1, "bond_lengths_ang": {"Ti": [2.38], "surface Ru": [2.63, 2.7]}, "height_over_the_clean_face's_outermost_heavy_atom_ang": 2.3, "binding_energy_eV": {"r²SCAN": 199.14, "RPBE": 199.15, "PBEsol": 199.17}, "shifts": [{"from": "free TiCl4's Cl bonded to Ti", "eV": {"r²SCAN": -1.84, "RPBE": -1.9, "PBEsol": -1.69}, "initial-state_part_in_r²SCAN_eV": 0.77, "final-state_part_in_r²SCAN_eV": -2.61}], "in_r²SCAN": {"bader_charge_without_and_with_the_hole_e": [-0.6, -0.07], "species'_gain_of_bader_electrons_with_the_hole": 0.61, "correction_for_the_hole's_images_already_included_eV": -0.01}}, {"line": "Cl 2p3/2", "atom": "Cl4", "which_is": "Cl in Cl3Ti, bonded to Ti, and to Ru of the surface", "atoms_like_it_with_itself": 2, "bond_lengths_ang": {"Ti": [2.34], "surface Ru": [2.64]}, "height_over_the_clean_face's_outermost_heavy_atom_ang": 2.6, "binding_energy_eV": {"r²SCAN": 198.72, "RPBE": 198.73, "PBEsol": 198.74}, "shifts": [{"from": "free TiCl4's Cl bonded to Ti", "eV": {"r²SCAN": -2.25, "RPBE": -2.32, "PBEsol": -2.11}, "initial-state_part_in_r²SCAN_eV": 0.16, "final-state_part_in_r²SCAN_eV": -2.41}], "in_r²SCAN": {"bader_charge_without_and_with_the_hole_e": [-0.61, -0.04], "species'_gain_of_bader_electrons_with_the_hole": 0.62, "range_of_the_like_atoms'_initial-state_shifts_from_this_one_eV": [0.0, 0.07], "correction_for_the_hole's_images_already_included_eV": -0.02}}, {"line": "Ru 3d5/2", "atom": "Ru5", "which_is": "surface Ru bonded to 9 Ru, and to Cl of the species", "atoms_like_it_with_itself": 7, "bond_lengths_ang": {"Ru": "2.58 to 2.75", "species Cl": [2.63]}, "height_over_the_clean_face's_outermost_heavy_atom_ang": 0.0, "binding_energy_eV": {"r²SCAN": 279.68, "RPBE": 279.69, "PBEsol": 279.72}, "shifts": [{"from": "the substrate's own line", "eV": {"r²SCAN": -0.32, "RPBE": -0.3, "PBEsol": -0.27}, "initial-state_part_in_r²SCAN_eV": -0.25, "final-state_part_in_r²SCAN_eV": -0.07}], "in_r²SCAN": {"bader_charge_without_and_with_the_hole_e": [0.04, -0.23], "range_of_the_like_atoms'_initial-state_shifts_from_this_one_eV": [-0.03, 0.07], "correction_for_the_hole's_images_already_included_eV": 0.0}}, {"line": "Ru 3d5/2", "atom": "Ru6", "which_is": "surface Ru bonded to 9 Ru, and to Ti of the species", "atoms_like_it_with_itself": 1, "bond_lengths_ang": {"Ru": "2.59 to 2.73", "species Ti": [2.17]}, "height_over_the_clean_face's_outermost_heavy_atom_ang": 0.0, "binding_energy_eV": {"r²SCAN": 279.59, "RPBE": 279.61, "PBEsol": 279.6}, "shifts": [{"from": "the substrate's own line", "eV": {"r²SCAN": -0.4, "RPBE": -0.38, "PBEsol": -0.4}, "initial-state_part_in_r²SCAN_eV": -0.66, "final-state_part_in_r²SCAN_eV": 0.26}], "in_r²SCAN": {"bader_charge_without_and_with_the_hole_e": [-0.34, -0.59], "correction_for_the_hole's_images_already_included_eV": 0.0}}], "agreement_of_the_functionals": {"shifts_whose_sign_they_agree_on": 6, "shifts_whose_sign_they_disagree_on": 0, "their_mean_span": "0.20 eV, or 10% of the shifts' mean size"}, "clean_face's_top_atoms'_binding_energies_in_r²SCAN_eV": ["Ru bonded to 9 Ru, 0.0 Å deep: 279.65", "Ru bonded to 12 Ru, 2.0 Å deep: 280.16"], "structure": {"about": "In Å, with z along the outward normal. The atoms with lines are numbered, and the rest of the species and the slab's nearest atoms follow.", "cell_ang": [[10.788, 0.0, 0.0], [-5.394, 9.343, 0.0], [0.0, 0.0, 19.0]], "atoms": ["Ti1 0.00 0.00 0.00", "Cl2 -1.22 4.00 -0.21", "Cl3 0.22 -2.37 0.19", "Cl4 1.50 1.73 0.47", "Ru5 1.50 -2.24 -2.10", "Ru6 0.17 0.09 -2.16", "Cl -2.28 0.29 0.43", "Ru -2.53 4.74 -2.14", "Ru -1.20 2.44 -2.14", "Ru 0.16 4.76 -2.12", "Ru -2.56 0.08 -2.08", "Ru 2.85 -1.48 -4.16", "Ru -1.20 0.85 -4.21", "Ru 1.52 0.86 -4.23", "Ru 0.16 -1.49 -4.22", "Ru 1.51 -3.81 -4.18", "Ru 1.54 2.38 -2.08", "Ru 2.88 0.06 -2.14", "Ru -1.19 -2.29 -2.11", "Ru 4.23 -2.23 -2.14", "Ru 0.15 -4.64 -2.15"]}, "run_times": ["the ground state of a slab in VASP, in PBEsol and then RPBE and then r²SCAN (69 atoms): 998 s on 16 vCPUs (AMD EPYC).", "a core hole of a slab in VASP, in PBEsol and then RPBE and then r²SCAN, 6 runs (69 atoms): 928 to 1,711 s each on 16 vCPUs (AMD EPYC)."]}